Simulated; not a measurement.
{"formula": "Li2SnSe3", "space_group": "Cc", "property": "dielectric response", "method": {"name": "r²SCAN perturbation theory for the field, and r²SCAN+rVV10 finite displacements for the vibrations, at 0 K", "program": "dft", "known_error": "In our tests against measurements, in r²SCAN, electronic permittivities of main-group and closed-shell compounds were typically 4% too high (65 crystals), and static ones under 20 were 4% off (85, mostly measured at room temperature)."}, "notes": ["The indices and the reflectance, at normal incidence, hold well below the gap and above the vibrations, and the polarisability is by Clausius and Mossotti's relation. A single permittivity is a mean over directions, and the single index and the reflectance follow from the mean electronic permittivity. The principal indices are listed lowest first, and the birefringence is their spread.", "Tensors have x along a and y in the plane of a and b, and a Born tensor is that of the atom at its site's listed position, with a row for each direction of the field. An element's sites are numbered in the structure's order.", "The listed frequencies are harmonic, at Γ and transverse, with each degenerate set given once. Stability away from Γ wasn't calculated.", "The static permittivity is for a cell that keeps its shape, so it leaves out any part from a piezoelectric strain.", "The values leave out spin–orbit coupling.", "The remaining notes are on the crystal's structure and ground state.", "The gap in r²SCAN+rVV10 is typically 20 to 30% too narrow, by our tests."], "structure": {"cell": {"a": 12.522, "b": 7.21, "c": 7.826, "beta": 120.98}, "sites": [["Li", "4a", 0, 0.0658, 0], ["Li", "4a", 0.1739, 0.4123, 0.5264], ["Sn", "4a", 0.3172, 0.0852, -0.0068], ["Se", "4a", 0.1235, 0.0972, 0.3746], ["Se", "4a", 0.2921, 0.4174, 0.897], ["Se", "4a", 0.4575, 0.0797, 0.3828]], "relaxed_in": "r²SCAN+rVV10", "starting_structure": "a measured one from the Crystallography Open Database"}, "values": {"static_permittivity": 8.04, "electronic_permittivity": 5.2, "ionic_permittivity": 2.83, "refractive_index": 2.28, "principal_refractive_indices": [2.227, 2.279, 2.337], "birefringence": 0.11, "reflectance_below_the_gap": 0.152, "electronic_polarisability_Å3_per_formula_unit": 21.1, "static_permittivity_tensor": [[7.41, 0, -0.83], [0, 7.39, 0], [-0.83, 0, 9.31]], "electronic_permittivity_tensor": [[5.04, 0, -0.19], [0, 5.19, 0], [-0.19, 0, 5.38]], "born_charges_e": [{"site": "Li1", "mean": 1.05, "tensor": [[1.1, -0.2, 0.18], [0.25, 1.01, -0.11], [0.01, -0.14, 1.03]]}, {"site": "Li2", "mean": 1.01, "tensor": [[0.99, -0.24, -0.01], [0.26, 1.02, -0.24], [0.18, -0.06, 1.02]]}, {"site": "Sn", "mean": 2.86, "tensor": [[2.62, -0.11, -0.57], [0.01, 2.74, -0.24], [-0.5, 0.37, 3.21]]}, {"site": "Se1", "mean": -1.57, "tensor": [[-1.62, 0.2, -0.1], [0.16, -1.53, 0.1], [-0.1, 0.15, -1.55]]}, {"site": "Se2", "mean": -1.63, "tensor": [[-1.49, -0.03, 0.04], [-0.02, -1.9, 0.2], [-0.04, 0.1, -1.5]]}, {"site": "Se3", "mean": -1.72, "tensor": [[-1.6, -0.26, 0.46], [-0.24, -1.34, 0.3], [0.45, 0.27, -2.22]]}], "infrared_active_frequencies_cm-1": [43, 44, 51, 58, 64, 69, 89, 93, 99, 102, 110, 114, 141, 187, 190, 191, 201, 229, 242, 263, 263, 267, 270, 290, 292, 336, 341, 350, 357, 362, 368, 384, 391], "permittivity_that_each_adds": [0.08, 0.01, 0.04, 0.01, 0.43, 0.0, 0.02, 0.1, 0.04, 0.03, 0.0, 0.05, 0.0, 0.17, 0.01, 0.35, 0.02, 0.04, 0.17, 0.07, 0.2, 0.04, 0.15, 0.02, 0.22, 0.03, 0.13, 0.05, 0.15, 0.14, 0.0, 0.09, 0.0], "other_optical_frequencies_cm-1": [], "highest_polar_longitudinal_frequency_cm-1": 398}, "ground_state": {"method": "r²SCAN+rVV10", "program": "dft", "energy_above_hull_meV_per_atom": 0, "magnetic_order": "none"}, "notes_on_the_results": {"notes": ["Of the 2.83 that the ions add to the mean permittivity, 0.43 comes from the vibration at 64 cm⁻¹ (kinetic energy 67% Se and 29% Sn) and 0.35 from that at 191 cm⁻¹ (76% Se and 24% Sn). The polar vibrations' mean frequency, weighted by what each adds and taken over inverse squares, is 125 cm⁻¹. That leaves out those under 51 cm⁻¹, which together add only 0.09.", "The lowest optical vibration's kinetic energy is 75% Se and 20% Sn, and the highest one's 96% Li."]}, "run_times": {"this_property": ["r²SCAN+rVV10 finite-difference Γ-point phonons with their ground state (12 atoms, 48 k-points): 1.7 min on 16 vCPUs (AMD EPYC).", "r²SCAN DFPT permittivity and Born charges with their ground state (12 atoms, 48 k-points, further k-points of its own for the field's response): 75 s on 16 vCPUs (AMD EPYC).", "Together these used 47 vCPU-minutes."]}}